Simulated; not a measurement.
{"material": "amorphous Ge₂₈Se₃₈S₃₄", "family": "selector and phase-change alloys", "design": {"base": "Ge", "second": "Se", "second_percent": 38, "third": "S", "third_percent": 34, "fourth": null, "fourth_percent": 0}, "nominal_atomic_percent": {"Ge": 28.0, "S": 34.0, "Se": 38.0}, "method": "One cell of this glass, which learned potentials quenched from the melt and DFT then relaxed. One cell's values scatter about the glass's. The melts were cooled under a load, which was chosen to bring six trial glasses near their measured densities. So fast a quench leaves more disorder than a real glass has, and the composition may really crystallise or unmix. VASP then calculated the cells in r²SCAN+rVV10 at one k-point, without spin. A cell counts as relaxed if no force is over 0.15 eV/Å. A learned potential proposes how the ions follow a strain or a field, and directions in which it slides are pinned. That can leave one cell's modulus a fifth too high. The moduli are Voigt's averages, an upper bound. Neighbours are counted within 0.4 Å of the sum of their covalent radii but not across four-membered rings, and their means are over the atoms. The mean bond length averages each kind of bond's median. The formation energy is from the elements' crystals and molecules, whose runs had their own cutoff and k-meshes, with no correction. The electrons' responses are plain r²SCAN's. The spectrum is of independent electrons on a finer mesh, with the empty bands raised by HSE06's shift. Tauc's line is fitted where α is 100,000 to 400,000 per cm. The index is at 1550 nm, from that spectrum alone. The index leaves out the defects' absorption, below the Tauc gap or under 0.25 eV in r²SCAN. A nearly gapless cell's index can be a fifth from the others'.", "check_against_measurements": {"summary": "Against measurements on chalcogenide films and glasses, this method's mean error, and its root-mean-square error in a change, were: density 3% low and 4% (32 cases, and 1 with no value); Young's modulus 14% low and 20% (32 cases); index 7% high and 11% (18 cases); dielectric constant κ 4% high and 24% (8 cases, and 2 with no value); Tauc gap 22% low and 29% (27 cases). Over amorphous materials of all sorts, they were 1% high and 2% for 50 bond lengths, and 1% high and 13% for 53 coordination numbers. Between like materials the Tauc gap did no better than predicting no change. There were too few cases to judge dielectric constant κ. No formation energy or thermal conductivity was compared.", "properties": {"density": {"bar": "met", "least_change_taken_as_resolved": "10%"}, "Young's modulus": {"bar": "missed, with an error in a change of 20%, against a bar of 13% and 44% for predicting no change", "least_change_taken_as_resolved": "22%"}, "refractive index": {"bar": "missed, with an error in a change of 11%, against a bar of 3.5% and 22% for predicting no change", "least_change_taken_as_resolved": "13%"}, "mean bond length": {"bar": "missed, with an error in a change of 2.7% among films, against a bar of 2% and 22% for predicting no change", "least_change_taken_as_resolved": "4%"}, "mean coordination number": {"bar": "missed, with an error in a change of 13% (15% among films), against a bar of 10% and 69% for predicting no change", "least_change_taken_as_resolved": "17%"}}, "failed": {"Tauc gap, between like materials": "an error in a change of 29%, against a bar of 9% and 24% for predicting no change"}}, "atoms_in_the_cell": {"Ge": 28, "S": 34, "Se": 38}, "density_g_per_cm3": 3.31, "youngs_modulus_gpa": 11.511, "mean_coordination": 2.56, "mean_bond_length_angstrom": 2.298, "formation_energy_ev_per_atom": -0.195, "static_dielectric_constant": 6.918, "refractive_index": 2.214, "tauc_gap_ev": 1.717, "bulk_modulus_gpa": 8.414, "shear_modulus_gpa": 4.525, "electronic_dielectric_constant": 4.85, "hse06_gap_between_levels_at_gamma_ev": 1.831, "failures": [], "structure_from_the_learned_potential": {"cubic_cell_side_angstrom": 14.242, "positions_angstrom": {"Ge": [[6.204, 10.392, 0.642], [2.837, 13.805, 6.731], [3.031, 2.304, 4.603], [10.13, 1.072, 7.518], [2.837, 0.912, 1.343], [10.474, 8.122, 11.172], [4.529, 3.643, 12.548], [13.873, 10.637, 8.628], [4.084, 9.16, 2.679], [0.195, 12.496, 1.58], [8.428, 13.087, 1.524], [3.189, 6.332, 10.862], [1.013, 4.284, 12.452], [11.132, 10.733, 2.175], [10.031, 3.452, 10.204], [1.983, 9.176, 9.359], [0.488, 0.867, 12.868], [8.359, 3.805, 7.178], [11.858, 4.936, 12.149], [1.087, 2.454, 7.181], [5.4, 9.683, 5.653], [13.445, 13.957, 7.675], [4.532, 9.582, 11.821], [8.023, 8.713, 6.416], [11.795, 7.35, 2.953], [11.614, 13.501, 0.15], [10.593, 9.779, 8.674], [0.466, 8.713, 2.711]], "S": [[10.02, 1.252, 9.758], [8.326, 4.572, 9.287], [12.334, 3.991, 2.897], [12.024, 4.49, 9.96], [10.727, 7.589, 9.022], [3.976, 7.544, 12.558], [3.254, 7.425, 8.933], [7.958, 11.51, 14.204], [0.986, 5.954, 10.988], [11.457, 11.22, 0.036], [13.456, 7.369, 1.489], [10.928, 5.369, 3.483], [9.61, 0.173, 0.143], [14.119, 9.004, 10.131], [12.521, 8.162, 4.932], [3.635, 2.672, 2.529], [13.386, 4.27, 13.654], [4.409, 10.832, 13.649], [5.646, 11.867, 6.081], [5.272, 11.032, 2.554], [7.235, 9.395, 4.438], [3.433, 9.043, 4.78], [5.178, 7.312, 2.072], [10.172, 8.715, 2.303], [2.626, 1.185, 8.207], [0.959, 1.844, 0.584], [12.186, 10.401, 7.257], [12.794, 13.954, 1.983], [9.715, 2.233, 2.931], [4.019, 0.329, 5.0], [11.203, 2.819, 1.635], [11.405, 13.631, 6.813], [4.395, 4.507, 10.471], [13.419, 1.91, 8.15]], "Se": [[10.576, 3.208, 6.632], [7.681, 5.401, 5.58], [6.605, 9.989, 10.769], [4.129, 1.3, 12.091], [6.778, 2.199, 0.987], [4.398, 12.346, 7.823], [6.597, 4.095, 13.497], [8.166, 0.253, 6.476], [6.713, 14.205, 2.57], [13.786, 12.759, 9.684], [8.02, 3.541, 2.518], [0.43, 7.688, 4.858], [2.182, 9.322, 1.269], [12.061, 7.245, 12.657], [8.496, 7.213, 12.063], [0.642, 13.124, 5.964], [13.471, 10.84, 3.167], [10.645, 10.493, 10.933], [0.719, 2.273, 4.848], [2.85, 4.653, 13.897], [1.892, 13.195, 12.809], [9.463, 6.876, 5.98], [6.816, 8.098, 0.783], [1.961, 4.652, 7.334], [0.257, 11.702, 13.56], [3.858, 4.088, 6.027], [7.15, 7.8, 10.247], [12.43, 0.407, 12.497], [8.774, 10.666, 7.495], [0.95, 2.357, 11.102], [9.878, 3.715, 12.555], [4.768, 0.402, 14.15], [9.739, 12.208, 3.344], [2.227, 13.179, 2.595], [1.541, 10.219, 7.323], [5.923, 8.167, 7.381], [6.737, 2.069, 6.961], [2.918, 10.851, 10.699]]}}, "structure_relaxed_by_dft": {"cubic_cell_side_angstrom": 14.537, "positions_angstrom": {"Ge": [[6.338, 10.826, 0.55], [2.806, 13.853, 6.911], [2.88, 2.171, 4.924], [10.479, 1.022, 7.608], [2.677, 1.005, 1.501], [10.517, 8.079, 11.294], [4.632, 3.993, 13.285], [14.084, 10.601, 8.85], [4.199, 9.65, 2.626], [0.109, 12.847, 1.519], [8.715, 13.406, 1.433], [3.284, 6.515, 11.286], [1.034, 4.452, 12.795], [11.422, 11.046, 1.974], [10.342, 3.446, 10.277], [1.993, 9.256, 9.642], [0.525, 0.988, 13.157], [8.826, 3.88, 7.202], [12.077, 4.931, 12.292], [1.076, 2.186, 7.656], [5.553, 9.959, 5.632], [13.7, 13.99, 7.987], [4.552, 9.805, 12.076], [8.153, 8.894, 6.381], [12.17, 7.638, 2.766], [11.863, 13.896, 0.024], [10.727, 9.779, 8.803], [0.512, 9.104, 2.571]], "S": [[10.244, 1.24, 9.835], [8.722, 4.652, 9.302], [12.691, 4.235, 2.731], [12.365, 4.44, 10.118], [10.776, 7.579, 9.126], [3.959, 7.839, 12.959], [3.388, 7.557, 9.31], [8.122, 11.908, 14.375], [1.075, 6.089, 11.292], [11.712, 11.608, 14.375], [13.859, 7.696, 1.318], [11.33, 5.645, 3.343], [9.842, 0.264, 0.058], [14.403, 8.988, 10.366], [12.827, 8.53, 4.745], [3.359, 2.714, 2.838], [13.596, 4.37, 13.855], [4.547, 11.22, 13.812], [5.794, 12.101, 6.258], [5.426, 11.509, 2.479], [7.412, 9.721, 4.421], [3.523, 9.555, 4.745], [5.19, 7.795, 1.833], [10.518, 9.002, 2.109], [2.632, 0.822, 8.525], [0.873, 1.973, 0.606], [12.398, 10.392, 7.452], [13.012, 14.326, 1.884], [10.281, 2.153, 2.961], [3.927, 0.186, 5.173], [11.551, 2.994, 1.567], [11.676, 13.767, 7.032], [4.571, 4.719, 11.115], [13.711, 1.602, 8.658]], "Se": [[11.037, 3.166, 6.748], [8.134, 5.485, 5.598], [6.594, 10.061, 10.892], [4.256, 1.664, 12.723], [6.957, 2.126, 1.464], [4.354, 12.292, 7.9], [6.436, 4.528, 0.033], [8.562, 0.36, 6.369], [7.055, 14.452, 2.676], [13.954, 12.705, 9.956], [8.421, 3.297, 2.941], [0.463, 8.166, 4.746], [2.266, 9.796, 1.22], [12.141, 7.246, 12.787], [8.508, 7.222, 12.19], [0.571, 13.214, 6.218], [13.683, 11.149, 3.058], [10.739, 10.459, 11.072], [0.586, 2.114, 5.324], [2.716, 4.928, 14.384], [1.935, 13.599, 13.132], [9.728, 7.18, 5.912], [6.991, 8.568, 0.799], [1.987, 4.373, 7.845], [0.263, 12.111, 13.773], [3.834, 3.746, 6.507], [7.122, 7.849, 10.419], [12.767, 0.507, 12.693], [8.965, 10.761, 7.577], [1.09, 2.518, 11.434], [10.074, 3.699, 12.62], [4.679, 0.578, 0.194], [10.026, 12.472, 3.202], [2.062, 13.516, 2.667], [1.508, 10.261, 7.578], [6.017, 8.302, 7.262], [7.188, 2.133, 7.045], [2.846, 11.002, 10.978]]}}, "run_times": ["melt and quench on a learned NEP in LAMMPS, and an anneal on PET-MAD-S 1.6, 6 runs (100 atoms): 1,090 to 1,375 s each on 4 vCPUs (AMD EPYC).", "r²SCAN+rVV10 relaxation in VASP, 6 runs (100 atoms): 460 to 8,746 s each on 16 vCPUs (AMD EPYC, Intel Xeon).", "r²SCAN response to a field in VASP, 4 runs (100 atoms): 1,530 to 2,996 s each on 16 vCPUs (AMD EPYC, Intel Xeon).", "r²SCAN+rVV10 force constants in VASP, 4 runs (100 atoms): 611 to 1,040 s each on 16 vCPUs (AMD EPYC, Intel Xeon).", "r²SCAN+rVV10 elastic constants in VASP, 6 runs (100 atoms): 942 to 2,350 s each on 16 vCPUs (AMD EPYC, Intel Xeon).", "HSE06 levels in VASP, 4 runs (100 atoms): 159 to 281 s each on 16 vCPUs (AMD EPYC, Intel Xeon).", "r²SCAN optical spectrum in VASP, 4 runs (100 atoms): 774 to 1,112 s each on 16 vCPUs (AMD EPYC)."]}